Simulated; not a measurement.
{"formula": "Rh2Pt9Cu", "space_group": "P4/mmm", "property": "magnetocrystalline anisotropy and orbital moments", "method": {"name": "r²SCAN with spin–orbit coupling, in the projected form, by second variation, summed by tetrahedra", "program": "dft", "known_error": "On 20 ferromagnetic metals in our tests, given their measured structures and orders, it had the measured easy direction for 16 and the anisotropy constant within a factor of two for 10, but another order can reverse its sign. r²SCAN has no unique form for spins that can tilt. On 60 random magnets with small cells, in the DFT code but with smearing, older PAW data and coarser k-meshes, the spin–orbit part in its multicollinear form, which we trust less, differed from the projected form's by a median of 21%, and had the other sign for 6. In the projected form, second variation came within 10% of self-consistent runs for 56 of the 58 of those that had both."}, "notes": ["In the calculated order, spins are opposed in all of the Rh–Rh pairs at 3.87 Å and in none at 3.89 Å. The real crystal's pattern can be another.", "With so heavy an element, second variation can be a third off a self-consistent result.", "The anisotropy is for 0 K, and includes the dipolar energy. We haven't tested the orbital moments against measurements.", "An element's sites are numbered as they come in the structure.", "The remaining notes are on the crystal's structure and ground state.", "The magnetic orders were compared without spin–orbit coupling, which is strong on Rh, and can change which is lowest."], "caution": "The crystal's structure or ground state is in some doubt; see the notes after the results.", "structure": {"cell": {"a": 3.891, "c": 11.7}, "sites": [["Rh", "2g", 0, 0, 0.3347], ["Pt", "1c", 0.5, 0.5, 0], ["Pt", "2e", 0, 0.5, 0.5], ["Pt", "2h", 0.5, 0.5, 0.3297], ["Pt", "4i", 0, 0.5, 0.1632], ["Cu", "1a", 0, 0, 0]], "relaxed_in": "r²SCAN", "starting_structure": "a calculated one from the Alexandria database"}, "values": {"anisotropy_constant_MJ_per_m3": -0.032, "anisotropy_energy_meV_per_magnetic_atom": -0.018, "easy_plane_at_right_angles_to": "c", "direction_is_clear_of_the_k_point_error": false, "orbital_moments_μB": {"spins along c": {"Rh": -0.005, "Pt3": 0.028, "Pt4": 0.026}, "spins along [110]": {"Rh": 0.017, "Pt3": 0.029, "Pt4": 0.033}}}, "ground_state": {"method": "r²SCAN", "program": "dft", "energy_above_hull_meV_per_atom": 12, "magnetic_order": "antiferromagnetic"}, "notes_on_the_results": {"notes": ["Spin–orbit coupling is added to the collinear state by second variation. In r²SCAN the spin moments within atomic spheres are Rh ±0.60, Pt3 ±0.11, Pt4 ±0.13 μB.", "The spins come out lying in the plane at right angles to c. Along c they cost 0.018 meV per magnetic atom more, so K = −0.032 MJ/m³, to within about 0.156 from the k-points and how they are summed. K is too near its error, so which direction is easier isn't settled.", "In meV per magnetic atom, the energy along [110] less that along c is made of −0.186 from spin–orbit coupling in second variation with smearing, +0.173 from removing the smearing and −0.004 from the dipolar fields between the atoms (without a sample's shape). Half the change in each element's spin–orbit energy is Rh +0.115, Pt +0.287, Cu −0.020. That splits what two elements cause together equally between them, and would add up to the first part if second order were exact. Here the shares add up to +0.382, which is far from it, so they are at best a rough guide to which element causes the anisotropy.", "Orbital moments are means over a site's atoms, projected on orthogonalised (Löwdin) atomic orbitals, in second variation, and positive where parallel to the atom's spin.", "The dipolar part is summed over the spin density of the run without spin–orbit coupling. It leaves out each atom's field on itself, taking an atom to be all the points that lie nearest to it.", "In its projected form, r²SCAN sees the spin density only along the direction that is being tested, so a tilt of the spins away from that direction has no exchange field.", "By the DFT code's own check, second variation's spin–orbit part may be off even in sign, through terms of higher order in the coupling or too coarse a k-mesh.", "The finest k-mesh has 5,400 points. The directions' energies are summed on it by tetrahedra, which have no smearing but converge more slowly with the k-mesh. The density, the spin and orbital moments and the elements' shares have a Gaussian smearing of 0.1 eV. The PAW data and the cutoff, of 627 eV, are the defaults of the DFT code.", "The remaining notes are on the crystal's structure and ground state.", "DFT often gives a metal weak moments that the real one lacks, so this one's may not be real.", "Spin–orbit coupling takes the ground state's largest spin moment from 0.61 to 0.16 μB."]}, "run_times": {"this_property": ["r²SCAN single point (12 atoms, 200 k-points, spin-polarised): 58 s on 8 vCPUs (Intel Xeon).", "NumPy and SciPy, dipolar sum over the spin density: 6 s on 8 vCPUs (Intel Xeon).", "r²SCAN single point with force-theorem magnetic anisotropy, continued from the converged state, 2 runs (12 atoms, 200 k-points, spin-polarised): 4.8 min (1,600-point k-mesh for the non-self-consistent bands) and 14 min (5,400-point k-mesh for the non-self-consistent bands) on 8 vCPUs (Intel Xeon).", "Together these used 2.7 vCPU-hours."]}}